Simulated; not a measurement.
{"series": "Splitting the dimer of CdZ2, in the gas", "what_changes": "the ligand Z", "about": "These values are gathered from the members' own records, and the series may have further members that aren't given here. A pair of members is compared in the methods that have both. The methods disagree on it if two put it in opposite orders, each by more than any stated margin, and it's otherwise too close to tell if one is within that margin. Signs are counted likewise. A percentage is null where the mean size is within the margin. Agreement between methods doesn't show that they're right.", "quantities": [{"quantity": "the reaction's enthalpy at 298 K, in kJ/mol", "methods_and_checks": ["Single points, in Gaussian bases, on PBE0-D3(BJ) structures, with shared vibrational and spin–orbit terms. CCSD(T) is in a triple-zeta basis, with MP2's correction to quadruple zeta. A member may never have been made. The check that follows covers only the members that are marked as within it. On 20 measured enthalpies of splitting dimers (halides of Li, Na, K, Al, Ga, In, Sn and Fe, and Al2Me6), ωB97M-V is off by a mean of 5 kJ/mol (3.1%), and passes the marks that were set beforehand."], "members": [{"member": "CdH2 (Z = H)", "note": "The lowest dimer found is a loose pair, with no bonded bridge.", "ωB97M-V": 26.2, "PBE0-D3(BJ)": 27.8, "r²SCAN-D4": 30.2, "ωB97M(2)": 26.6, "CCSD(T)": 23.3}, {"member": "CdMe2 (Z = Me)", "note": "The lowest dimer found is a loose pair, with no bonded bridge.", "ωB97M-V": 8.8, "PBE0-D3(BJ)": 10.7, "r²SCAN-D4": 14.4, "ωB97M(2)": 9.4, "CCSD(T)": 11.5}, {"member": "CdEt2 (Z = Et)", "note": "The lowest dimer found is a loose pair, with no bonded bridge.", "ωB97M-V": 30.9, "PBE0-D3(BJ)": 30.0, "r²SCAN-D4": 34.2, "ωB97M(2)": 29.7, "CCSD(T)": 33.3}, {"member": "CdF2 (Z = F)", "note": "The dimer is bridged by 2 F.", "ωB97M-V": 140.9, "PBE0-D3(BJ)": 127.2, "r²SCAN-D4": 136.6, "ωB97M(2)": 138.1, "CCSD(T)": 138.0}, {"member": "CdCl2 (Z = Cl)", "note": "The dimer is bridged by 2 Cl.", "ωB97M-V": 92.9, "PBE0-D3(BJ)": 88.6, "r²SCAN-D4": 93.6, "ωB97M(2)": 93.1, "CCSD(T)": 89.8}, {"member": "CdBr2 (Z = Br)", "note": "The dimer is bridged by 2 Br.", "ωB97M-V": 87.8, "PBE0-D3(BJ)": 87.0, "r²SCAN-D4": 89.5, "ωB97M(2)": 89.8, "CCSD(T)": 87.1}, {"member": "CdI2 (Z = I)", "note": "The dimer is bridged by 2 I.", "ωB97M-V": 81.5, "PBE0-D3(BJ)": 84.6, "r²SCAN-D4": 82.2, "ωB97M(2)": 83.8, "CCSD(T)": 81.5}, {"member": "Cd(NH2)2 (Z = NH2, amido)", "note": "The dimer is bridged by 2 NH2.", "ωB97M-V": 127.1, "PBE0-D3(BJ)": 117.9, "r²SCAN-D4": 118.3, "ωB97M(2)": 126.1, "CCSD(T)": 123.0}, {"member": "Cd(NMe2)2 (Z = NMe2, dimethylamido)", "note": "The dimer is bridged by 2 NMe2.", "ωB97M-V": 136.6, "PBE0-D3(BJ)": 126.8, "r²SCAN-D4": 128.4, "ωB97M(2)": 137.8, "CCSD(T)": 140.7}, {"member": "Cd(NEtMe)2 (Z = NEtMe, ethylmethylamido)", "note": "The dimer is bridged by 2 NEtMe.", "ωB97M-V": 152.5, "PBE0-D3(BJ)": 141.6, "r²SCAN-D4": 141.8, "ωB97M(2)": 152.1}, {"member": "Cd(NEt2)2 (Z = NEt2, diethylamido)", "note": "The dimer is bridged by 2 NEt2.", "ωB97M-V": 147.0, "PBE0-D3(BJ)": 132.1, "r²SCAN-D4": 129.9, "ωB97M(2)": 142.9}, {"member": "Cd(OH)2 (Z = OH, hydroxo)", "note": "The dimer is bridged by 2 OH. In PBE0-D3(BJ), [Cd(OH)2]2 keeps 1 stray imaginary mode, of up to 49i cm⁻¹, which pushing the atoms that way didn't remove.", "ωB97M-V": 146.5, "PBE0-D3(BJ)": 130.4, "r²SCAN-D4": 134.6, "ωB97M(2)": 143.1, "CCSD(T)": 142.8}, {"member": "Cd(OMe)2 (Z = OMe, methoxo)", "note": "The dimer is bridged by 2 OMe.", "ωB97M-V": 156.0, "PBE0-D3(BJ)": 140.5, "r²SCAN-D4": 142.8, "ωB97M(2)": 154.2, "CCSD(T)": 154.5}, {"member": "Cd(OEt)2 (Z = OEt, ethoxo)", "note": "The dimer is bridged by 2 OEt.", "ωB97M-V": 161.9, "PBE0-D3(BJ)": 144.7, "r²SCAN-D4": 147.9, "ωB97M(2)": 159.6, "CCSD(T)": 160.1}, {"member": "Cd(OiPr)2 (Z = OiPr, isopropoxo)", "note": "The dimer is bridged by 2 OiPr.", "ωB97M-V": 165.0, "PBE0-D3(BJ)": 148.1, "r²SCAN-D4": 148.9, "ωB97M(2)": 162.0}, {"member": "Cd(OtBu)2 (Z = OtBu, tert-butoxo)", "note": "The dimer is bridged by 2 OtBu.", "ωB97M-V": 173.8, "PBE0-D3(BJ)": 157.4, "r²SCAN-D4": 159.0, "ωB97M(2)": 169.8}], "agreement": {"margin": 4.0, "all methods": {"on_each_member's_sign": {"agree": 16, "disagree": 0}, "on_each_pair's_order": {"agree": 107, "disagree": 1, "too_close_to_tell": 12}}, "PBE0-D3(BJ) against ωB97M-V": {"on_each_member's_sign": {"agree": 16, "disagree": 0}, "on_each_pair's_order": {"agree": 109, "disagree": 0, "too_close_to_tell": 11}, "mean_difference": -8.75, "mean_absolute_difference_as_percent_of_the_mean_size": 8.3, "mean_absolute_difference_in_changes_between_members_as_percent_of_their_mean_size": 14.7}, "r²SCAN-D4 against ωB97M-V": {"on_each_member's_sign": {"agree": 16, "disagree": 0}, "on_each_pair's_order": {"agree": 113, "disagree": 1, "too_close_to_tell": 6}, "mean_difference": -6.44, "mean_absolute_difference_as_percent_of_the_mean_size": 7.4, "mean_absolute_difference_in_changes_between_members_as_percent_of_their_mean_size": 15.6}, "ωB97M(2) against ωB97M-V": {"on_each_member's_sign": {"agree": 16, "disagree": 0}, "on_each_pair's_order": {"agree": 114, "disagree": 0, "too_close_to_tell": 6}, "mean_difference": -1.08, "mean_absolute_difference_as_percent_of_the_mean_size": 1.7, "mean_absolute_difference_in_changes_between_members_as_percent_of_their_mean_size": 4.1}, "CCSD(T) against ωB97M-V": {"on_each_member's_sign": {"agree": 12, "disagree": 0}, "on_each_pair's_order": {"agree": 63, "disagree": 0, "too_close_to_tell": 3}, "mean_difference": -0.958, "mean_absolute_difference_as_percent_of_the_mean_size": 2.5, "mean_absolute_difference_in_changes_between_members_as_percent_of_their_mean_size": 5.0}}}]}